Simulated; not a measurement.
{"material": "amorphous Lu₀.₇Hf₀.₃O₁.₂N₀.₃ on GaN", "family": "amorphous insulators on GaN and silicon carbide", "design": {"channel": "GaN", "host": "Lu", "guest": "Hf", "share": 0.3, "nitrogen": 0.2}, "what": "one periodic stack of amorphous Lu₀.₇Hf₀.₃O₁.₂N₀.₃ and GaN(0001), with two interfaces", "formula": "Ga120Hf13Lu30H18N134O59", "method": "Quenched from the melt with the learned potential PET-MAD, and partly relaxed in r²SCAN with the channel's inner planes held. The barriers use this stack's line-up, HSE06 edges for the channel, and dielectric-dependent PBE0 edges for the vibrating glass. The channel is two mirrored halves, whose backs are capped with hydrogen and face each other across a gap.", "check_against_measurements": {"summary": "Barriers for holes were compared with 18 photoemission values from three groups, mostly of simple oxides on GaN. A change of insulator within one group's values was 0.63 eV off, against 1.03 eV for predicting no change, but among the metal oxides alone it was hardly better than predicting no change. Barriers for electrons failed the same check (1.6 eV off, no better than no change), and oxynitrides, the interface's own dipole and the other properties are unchecked.", "properties": {"barrier for holes": {"bar": "missed, with an error in a change of 0.63 eV, where 0.5 was allowed and predicting no change gives 1.03", "least_change_taken_as_resolved": "0.65 eV"}}, "failed": {"barrier for electrons": "an error in a change of 1.63 eV, against a bar of 0.50 and 1.60 for predicting no change"}}, "known_limit": "Against 12 measured cases on GaN and SiC, ten of this method's conduction edges were within about 0.8 eV, as often high as low. MgO's was about 3 eV too low, and that of an oxide of Al and Ti 1.5 eV too high. So a change in the barrier for electrons between insulators was no better than predicting none.", "caveats": ["By our own rule, a cell is partly crystallised if its cations' strongest Bragg peak is over half a perfect crystal's. Glassy ones have 0.15 to 0.4 of it, and some lie between.", "The hybrid's gaps of these glasses can miss those of real films by about 2 eV either way. Silica's is 9.9 eV against a measured 8.9 (Afanas'ev and Stesmans, 2000), and MgO's barriers on GaN are 2.3 eV for holes and 0.1 for electrons, against a measured 1.2 and 2.8 (Supardan and colleagues, 2019)."], "quench_ps": 13.8, "partly_crystallised": false, "strongest_bragg_peak_of_the_cations": 0.452, "barriers_ev": {"electrons": 1.505, "holes": -0.23}, "r2scan_gap_at_one_k_point_ev": 1.385, "largest_force_left_ev_angstrom": 0.11, "structure_from_learned_potential": {"lattice_angstrom": [[9.567, 5.524, 0.0], [-9.567, 5.524, 0.0], [0.0, 0.0, 45.186]], "sites_fractional": [["Ga", 0.9992, 0.5043, 0.6232], ["Ga", 0.1621, 0.8381, 0.6206], ["Ga", 0.9971, 0.0018, 0.6243], ["Ga", 0.1752, 0.3336, 0.6221], ["Ga", 0.3243, 0.6662, 0.6234], ["Ga", 0.3341, 0.1706, 0.6231], ["Ga", 0.5024, 0.5141, 0.6201], ["Ga", 0.6638, 0.8415, 0.6199], ["Ga", 0.496, 0.0039, 0.6197], ["Ga", 0.6649, 0.3376, 0.6202], ["Ga", 0.836, 0.6717, 0.6171], ["Ga", 0.8337, 0.1704, 0.6128], ["N", 0.1615, 0.6682, 0.6076], ["N", 0.3311, 0.0049, 0.6067], ["N", 0.1664, 0.166, 0.6075], ["N", 0.3313, 0.506, 0.6068], ["N", 0.4926, 0.833, 0.6076], ["N", 0.4989, 0.3403, 0.6079], ["N", 0.6691, 0.6771, 0.6058], ["N", 0.8322, 0.0033, 0.6059], ["N", 0.6659, 0.1707, 0.606], ["N", 0.8343, 0.4999, 0.6064], ["N", 0.9989, 0.8402, 0.6056], ["N", 0.0047, 0.3384, 0.6092], ["Ga", 0.1665, 0.6672, 0.5641], ["Ga", 0.3322, 0.0009, 0.5635], ["Ga", 0.1666, 0.1658, 0.5643], ["Ga", 0.3331, 0.5013, 0.5637], ["Ga", 0.4982, 0.8322, 0.5638], ["Ga", 0.4987, 0.3337, 0.5639], ["Ga", 0.6666, 0.6677, 0.5628], ["Ga", 0.834, 0.9982, 0.5625], ["Ga", 0.6648, 0.1669, 0.5621], ["Ga", 0.8341, 0.4996, 0.5632], ["Ga", 0.0008, 0.8352, 0.5631], ["Ga", 0.0034, 0.3366, 0.5632], ["N", 0.0, 0.5, 0.5493], ["N", 0.1667, 0.8333, 0.5493], ["N", 0.0, 0.0, 0.5493], ["N", 0.1667, 0.3333, 0.5493], ["N", 0.3333, 0.6667, 0.5493], ["N", 0.3333, 0.1667, 0.5493], ["N", 0.5, 0.5, 0.5493], ["N", 0.6667, 0.8333, 0.5493], ["N", 0.5, 0.0, 0.5493], ["N", 0.6667, 0.3333, 0.5493], ["N", 0.8333, 0.6667, 0.5493], ["N", 0.8333, 0.1667, 0.5493], ["Ga", 0.0, 0.5, 0.506], ["Ga", 0.1667, 0.8333, 0.506], ["Ga", 0.0, 0.0, 0.506], ["Ga", 0.1667, 0.3333, 0.506], ["Ga", 0.3333, 0.6667, 0.506], ["Ga", 0.3333, 0.1667, 0.506], ["Ga", 0.5, 0.5, 0.506], ["Ga", 0.6667, 0.8333, 0.506], ["Ga", 0.5, 0.0, 0.506], ["Ga", 0.6667, 0.3333, 0.506], ["Ga", 0.8333, 0.6667, 0.506], ["Ga", 0.8333, 0.1667, 0.506], ["N", 0.1667, 0.6667, 0.4918], ["N", 0.3333, 1.0, 0.4918], ["N", 0.1667, 0.1667, 0.4918], ["N", 0.3333, 0.5, 0.4918], ["N", 0.5, 0.8333, 0.4918], ["N", 0.5, 0.3333, 0.4918], ["N", 0.6667, 0.6667, 0.4918], ["N", 0.8333, 1.0, 0.4918], ["N", 0.6667, 0.1667, 0.4918], ["N", 0.8333, 0.5, 0.4918], ["N", 0.0, 0.8333, 0.4918], ["N", 1.0, 0.3333, 0.4918], ["Ga", 0.1667, 0.6667, 0.4485], ["Ga", 0.3333, 1.0, 0.4485], ["Ga", 0.1667, 0.1667, 0.4485], ["Ga", 0.3333, 0.5, 0.4485], ["Ga", 0.5, 0.8333, 0.4485], ["Ga", 0.5, 0.3333, 0.4485], ["Ga", 0.6667, 0.6667, 0.4485], ["Ga", 0.8333, 1.0, 0.4485], ["Ga", 0.6667, 0.1667, 0.4485], ["Ga", 0.8333, 0.5, 0.4485], ["Ga", 0.0, 0.8333, 0.4485], ["Ga", 1.0, 0.3333, 0.4485], ["N", 0.0, 0.5, 0.4343], ["N", 0.1667, 0.8333, 0.4343], ["N", 0.0, 0.0, 0.4343], ["N", 0.1667, 0.3333, 0.4343], ["N", 0.3333, 0.6667, 0.4343], ["N", 0.3333, 0.1667, 0.4343], ["N", 0.5, 0.5, 0.4343], ["N", 0.6667, 0.8333, 0.4343], ["N", 0.5, 0.0, 0.4343], ["N", 0.6667, 0.3333, 0.4343], ["N", 0.8333, 0.6667, 0.4343], ["N", 0.8333, 0.1667, 0.4343], ["Ga", 0.0, 0.5, 0.391], ["Ga", 0.1667, 0.8333, 0.391], ["Ga", 0.0, 0.0, 0.391], ["Ga", 0.1667, 0.3333, 0.391], ["Ga", 0.3333, 0.6667, 0.391], ["Ga", 0.3333, 0.1667, 0.391], ["Ga", 0.5, 0.5, 0.391], ["Ga", 0.6667, 0.8333, 0.391], ["Ga", 0.5, 0.0, 0.391], ["Ga", 0.6667, 0.3333, 0.391], ["Ga", 0.8333, 0.6667, 0.391], ["Ga", 0.8333, 0.1667, 0.391], ["N", 0.1667, 0.6667, 0.3769], ["N", 0.3333, 1.0, 0.3769], ["N", 0.1667, 0.1667, 0.3769], ["N", 0.3333, 0.5, 0.3769], ["N", 0.5, 0.8333, 0.3769], ["N", 0.5, 0.3333, 0.3769], ["N", 0.6667, 0.6667, 0.3769], ["N", 0.8333, 1.0, 0.3769], ["N", 0.6667, 0.1667, 0.3769], ["N", 0.8333, 0.5, 0.3769], ["N", 0.0, 0.8333, 0.3769], ["N", 1.0, 0.3333, 0.3769], ["H", 0.3333, 1.0, 0.3543], ["H", 0.1667, 0.1667, 0.3543], ["H", 0.3333, 0.5, 0.3543], ["H", 0.5, 0.8333, 0.3543], ["H", 0.6667, 0.6667, 0.3543], ["H", 0.6667, 0.1667, 0.3543], ["H", 0.8333, 0.5, 0.3543], ["H", 0.0, 0.8333, 0.3543], ["H", 1.0, 0.3333, 0.3543], ["Ga", 0.0049, 0.5012, 0.9974], ["Ga", 0.1711, 0.8338, 0.0011], ["Ga", 0.9984, 0.0006, 0.0003], ["Ga", 0.1736, 0.3358, 0.9995], ["Ga", 0.3334, 0.6672, 0.9985], ["Ga", 0.3343, 0.1666, 0.0025], ["Ga", 0.4997, 0.4975, 0.9997], ["Ga", 0.6653, 0.8348, 0.9994], ["Ga", 0.5026, 0.0037, 0.0004], ["Ga", 0.6658, 0.3333, 0.9997], ["Ga", 0.8356, 0.6676, 0.0077], ["Ga", 0.8363, 0.1663, 0.0001], ["N", 0.1672, 0.6653, 0.0141], ["N", 0.3359, 0.0001, 0.0152], ["N", 0.1652, 0.1665, 0.0144], ["N", 0.3369, 0.503, 0.0142], ["N", 0.4995, 0.8339, 0.014], ["N", 0.5021, 0.3349, 0.0151], ["N", 0.6668, 0.6672, 0.0133], ["N", 0.832, 0.9986, 0.0143], ["N", 0.6711, 0.1697, 0.0141], ["N", 0.8364, 0.4997, 0.0131], ["N", 0.0026, 0.8354, 0.0147], ["N", 0.0037, 0.3346, 0.013], ["Ga", 0.167, 0.6659, 0.0572], ["Ga", 0.3342, 1.0, 0.058], ["Ga", 0.1664, 0.1673, 0.0577], ["Ga", 0.3334, 0.5006, 0.0573], ["Ga", 0.4993, 0.8331, 0.0572], ["Ga", 0.5006, 0.3338, 0.0579], ["Ga", 0.6646, 0.6668, 0.058], ["Ga", 0.833, 0.9999, 0.0575], ["Ga", 0.6672, 0.1667, 0.0574], ["Ga", 0.8341, 0.4978, 0.0578], ["Ga", 0.0023, 0.8355, 0.0585], ["Ga", 0.0009, 0.3337, 0.0568], ["N", 0.0, 0.5, 0.0716], ["N", 0.1667, 0.8333, 0.0716], ["N", 0.0, 0.0, 0.0716], ["N", 0.1667, 0.3333, 0.0716], ["N", 0.3333, 0.6667, 0.0716], ["N", 0.3333, 0.1667, 0.0716], ["N", 0.5, 0.5, 0.0716], ["N", 0.6667, 0.8333, 0.0716], ["N", 0.5, 0.0, 0.0716], ["N", 0.6667, 0.3333, 0.0716], ["N", 0.8333, 0.6667, 0.0716], ["N", 0.8333, 0.1667, 0.0716], ["Ga", 0.0, 0.5, 0.115], ["Ga", 0.1667, 0.8333, 0.115], ["Ga", 0.0, 0.0, 0.115], ["Ga", 0.1667, 0.3333, 0.115], ["Ga", 0.3333, 0.6667, 0.115], ["Ga", 0.3333, 0.1667, 0.115], ["Ga", 0.5, 0.5, 0.115], ["Ga", 0.6667, 0.8333, 0.115], ["Ga", 0.5, 0.0, 0.115], ["Ga", 0.6667, 0.3333, 0.115], ["Ga", 0.8333, 0.6667, 0.115], ["Ga", 0.8333, 0.1667, 0.115], ["N", 0.1667, 0.6667, 0.1291], ["N", 0.3333, 1.0, 0.1291], ["N", 0.1667, 0.1667, 0.1291], ["N", 0.3333, 0.5, 0.1291], ["N", 0.5, 0.8333, 0.1291], ["N", 0.5, 0.3333, 0.1291], ["N", 0.6667, 0.6667, 0.1291], ["N", 0.8333, 1.0, 0.1291], ["N", 0.6667, 0.1667, 0.1291], ["N", 0.8333, 0.5, 0.1291], ["N", 0.0, 0.8333, 0.1291], ["N", 1.0, 0.3333, 0.1291], ["Ga", 0.1667, 0.6667, 0.1724], ["Ga", 0.3333, 1.0, 0.1724], ["Ga", 0.1667, 0.1667, 0.1724], ["Ga", 0.3333, 0.5, 0.1724], ["Ga", 0.5, 0.8333, 0.1724], ["Ga", 0.5, 0.3333, 0.1724], ["Ga", 0.6667, 0.6667, 0.1724], ["Ga", 0.8333, 1.0, 0.1724], ["Ga", 0.6667, 0.1667, 0.1724], ["Ga", 0.8333, 0.5, 0.1724], ["Ga", 0.0, 0.8333, 0.1724], ["Ga", 1.0, 0.3333, 0.1724], ["N", 0.0, 0.5, 0.1866], ["N", 0.1667, 0.8333, 0.1866], ["N", 0.0, 0.0, 0.1866], ["N", 0.1667, 0.3333, 0.1866], ["N", 0.3333, 0.6667, 0.1866], ["N", 0.3333, 0.1667, 0.1866], ["N", 0.5, 0.5, 0.1866], ["N", 0.6667, 0.8333, 0.1866], ["N", 0.5, 0.0, 0.1866], ["N", 0.6667, 0.3333, 0.1866], ["N", 0.8333, 0.6667, 0.1866], ["N", 0.8333, 0.1667, 0.1866], ["Ga", 0.0, 0.5, 0.2299], ["Ga", 0.1667, 0.8333, 0.2299], ["Ga", 0.0, 0.0, 0.2299], ["Ga", 0.1667, 0.3333, 0.2299], ["Ga", 0.3333, 0.6667, 0.2299], ["Ga", 0.3333, 0.1667, 0.2299], ["Ga", 0.5, 0.5, 0.2299], ["Ga", 0.6667, 0.8333, 0.2299], ["Ga", 0.5, 0.0, 0.2299], ["Ga", 0.6667, 0.3333, 0.2299], ["Ga", 0.8333, 0.6667, 0.2299], ["Ga", 0.8333, 0.1667, 0.2299], ["N", 0.1667, 0.6667, 0.2441], ["N", 0.3333, 1.0, 0.2441], ["N", 0.1667, 0.1667, 0.2441], ["N", 0.3333, 0.5, 0.2441], ["N", 0.5, 0.8333, 0.2441], ["N", 0.5, 0.3333, 0.2441], ["N", 0.6667, 0.6667, 0.2441], ["N", 0.8333, 1.0, 0.2441], ["N", 0.6667, 0.1667, 0.2441], ["N", 0.8333, 0.5, 0.2441], ["N", 0.0, 0.8333, 0.2441], ["N", 1.0, 0.3333, 0.2441], ["H", 0.3333, 1.0, 0.2667], ["H", 0.1667, 0.1667, 0.2667], ["H", 0.3333, 0.5, 0.2667], ["H", 0.5, 0.8333, 0.2667], ["H", 0.6667, 0.6667, 0.2667], ["H", 0.6667, 0.1667, 0.2667], ["H", 0.8333, 0.5, 0.2667], ["H", 0.0, 0.8333, 0.2667], ["H", 1.0, 0.3333, 0.2667], ["O", 0.3054, 0.4891, 0.7857], ["Lu", 0.0203, 0.3244, 0.9333], ["Lu", 0.6967, 0.1946, 0.9332], ["O", 0.5022, 0.0206, 0.6598], ["Lu", 0.1617, 0.0004, 0.9374], ["O", 0.1004, 0.8369, 0.8424], ["O", 0.4916, 0.4822, 0.9587], ["Hf", 0.9919, 0.1307, 0.7565], ["O", 0.2987, 0.6751, 0.665], ["O", 0.6366, 0.0315, 0.7127], ["O", 0.0141, 0.5002, 0.9565], ["O", 0.9463, 0.9661, 0.8245], ["Hf", 0.3614, 0.2698, 0.8665], ["N", 0.3387, 0.6712, 0.9563], ["Lu", 0.8318, 0.9687, 0.9294], ["N", 0.1513, 0.1891, 0.788], ["O", 0.2994, 0.4323, 0.7211], ["Lu", 0.2613, 0.9356, 0.8756], ["Lu", 0.0181, 0.4286, 0.8683], ["N", 0.9518, 0.231, 0.7202], ["O", 0.1163, 0.6535, 0.8812], ["O", 0.9873, 0.9851, 0.9597], ["Lu", 0.5234, 0.2091, 0.8063], ["Lu", 0.6341, 0.6454, 0.8781], ["O", 0.3032, 0.743, 0.7843], ["N", 0.7699, 0.8572, 0.7219], ["Lu", 0.1587, 0.0108, 0.6868], ["Hf", 0.9167, 0.3731, 0.7468], ["O", 0.6718, 0.3352, 0.6613], ["O", 0.517, 0.5605, 0.66], ["O", 0.5775, 0.2169, 0.8972], ["Hf", 0.9492, 0.059, 0.8633], ["Lu", 0.7531, 0.8154, 0.811], ["O", 0.1932, 0.4862, 0.9046], ["O", 0.7628, 0.5589, 0.8941], ["N", 0.9796, 0.2989, 0.7808], ["Lu", 0.4768, 0.504, 0.811], ["O", 0.6879, 0.9648, 0.8353], ["O", 0.1814, 0.5337, 0.8351], ["N", 0.5614, 0.0103, 0.7823], ["O", 0.6725, 0.2067, 0.8406], ["Hf", 0.4977, 0.8477, 0.936], ["O", 0.5659, 0.7458, 0.7831], ["O", 0.6537, 0.3272, 0.9592], ["O", 0.5228, 0.0143, 0.9594], ["N", 0.1092, 0.5371, 0.7305], ["O", 0.7387, 0.6411, 0.775], ["Lu", 0.158, 0.0278, 0.8161], ["Hf", 0.358, 0.5152, 0.9336], ["O", 0.8262, 0.6507, 0.6574], ["Lu", 0.4819, 0.85, 0.6843], ["N", 0.9003, 0.5125, 0.8468], ["Hf", 0.4892, 0.8415, 0.8101], ["Lu", 0.5792, 0.0266, 0.8682], ["Lu", 0.4086, 0.3842, 0.6869], ["O", 0.1971, 0.3546, 0.9581], ["O", 0.4922, 0.6894, 0.9056], ["Lu", 0.1537, 0.7125, 0.6935], ["Lu", 0.7086, 0.7158, 0.682], ["O", 0.7899, 0.6859, 0.8403], ["Lu", 0.9252, 0.7934, 0.7457], ["Hf", 0.6371, 0.8936, 0.7472], ["N", 0.0863, 0.0269, 0.7344], ["Lu", 0.2945, 0.196, 0.7545], ["N", 0.379, 0.8549, 0.8456], ["Hf", 0.2977, 0.5834, 0.7484], ["Hf", 0.8179, 0.5046, 0.6853], ["O", 0.4329, 0.4207, 0.9004], ["Lu", 0.8266, 0.5543, 0.8049], ["Lu", 0.4783, 0.2994, 0.9335], ["O", 0.8136, 0.9981, 0.7774], ["O", 0.3095, 0.1274, 0.9029], ["Lu", 0.6387, 0.4273, 0.7477], ["O", 0.6622, 0.8674, 0.6616], ["O", 0.6558, 0.5284, 0.7058], ["O", 0.847, 0.1627, 0.9585], ["O", 0.1426, 0.8415, 0.6607], ["N", 0.563, 0.3959, 0.844], ["O", 0.216, 0.346, 0.662], ["Lu", 0.1527, 0.7008, 0.8182], ["O", 0.3277, 0.1594, 0.9624], ["O", 0.459, 0.2587, 0.7215], ["Lu", 0.1528, 0.6833, 0.9302], ["O", 0.3632, 0.11, 0.8417], ["O", 0.982, 0.1484, 0.9044], ["O", 0.5185, 0.6783, 0.8416], ["O", 0.8246, 0.8664, 0.8866], ["O", 0.757, 0.3545, 0.7177], ["O", 0.3605, 0.8508, 0.9059], ["Lu", 0.3345, 0.6642, 0.8707], ["Lu", 0.84, 0.0365, 0.6917], ["N", 0.7505, 0.3554, 0.7796], ["O", 0.9941, 0.5005, 0.6666], ["O", 0.3, 0.9214, 0.7106], ["O", 0.1675, 0.8365, 0.9608], ["O", 0.4773, 0.3504, 0.7806], ["N", 0.9799, 0.0041, 0.665], ["O", 0.3208, 0.0544, 0.7812], ["O", 0.8613, 0.3347, 0.9018], ["O", 0.0153, 0.714, 0.785], ["O", 0.9668, 0.2354, 0.8419], ["Hf", 0.9439, 0.6968, 0.8714], ["O", 0.0735, 0.8329, 0.9047], ["Lu", 0.1131, 0.4001, 0.6934], ["Lu", 0.7821, 0.1614, 0.8051], ["Lu", 0.5569, 0.1707, 0.6935], ["O", 0.6626, 0.0017, 0.9087], ["O", 0.9513, 0.6767, 0.7122], ["O", 0.3034, 0.3758, 0.8395], ["Lu", 0.3634, 0.9168, 0.7548], ["Hf", 0.1397, 0.3434, 0.81], ["N", 0.4365, 0.7679, 0.7302], ["Hf", 0.7089, 0.3787, 0.8689], ["O", 0.6587, 0.838, 0.9584], ["O", 0.3471, 0.1798, 0.6652], ["O", 0.1471, 0.1172, 0.8594]]}, "structure_after_r2scan": {"lattice_angstrom": [[9.567, 5.524, 0.0], [-9.567, 5.524, 0.0], [0.0, 0.0, 45.186]], "sites_fractional": [["Ga", 0.9982, 0.5026, 0.6231], ["Ga", 0.1609, 0.8357, 0.6208], ["Ga", 0.9961, 0.0001, 0.6243], ["Ga", 0.1751, 0.3322, 0.622], ["Ga", 0.3236, 0.6643, 0.6232], ["Ga", 0.3324, 0.168, 0.6231], ["Ga", 0.501, 0.5112, 0.6203], ["Ga", 0.6625, 0.8383, 0.6204], ["Ga", 0.4958, 0.0018, 0.6198], ["Ga", 0.6638, 0.3353, 0.6204], ["Ga", 0.8346, 0.6693, 0.6176], ["Ga", 0.8329, 0.1687, 0.6132], ["N", 0.1608, 0.6668, 0.6073], ["N", 0.3305, 0.0027, 0.6067], ["N", 0.1658, 0.1646, 0.6071], ["N", 0.3312, 0.5047, 0.6066], ["N", 0.4923, 0.8313, 0.6072], ["N", 0.4979, 0.3381, 0.6077], ["N", 0.6682, 0.6748, 0.6058], ["N", 0.8304, 0.0011, 0.6059], ["N", 0.6654, 0.1694, 0.6058], ["N", 0.8331, 0.4979, 0.6062], ["N", 0.9976, 0.8376, 0.6056], ["N", 0.0041, 0.3369, 0.6088], ["Ga", 0.1663, 0.6672, 0.5642], ["Ga", 0.332, 0.0007, 0.5638], ["Ga", 0.1667, 0.1657, 0.5644], ["Ga", 0.3332, 0.5013, 0.5638], ["Ga", 0.4982, 0.8321, 0.564], ["Ga", 0.4986, 0.3336, 0.5642], ["Ga", 0.6667, 0.6677, 0.5631], ["Ga", 0.8338, 0.998, 0.5628], ["Ga", 0.6649, 0.1669, 0.5624], ["Ga", 0.8339, 0.4996, 0.5634], ["Ga", 0.0005, 0.8349, 0.5634], ["Ga", 0.0033, 0.3364, 0.5636], ["N", 0.0, 0.5, 0.5493], ["N", 0.1667, 0.8333, 0.5493], ["N", 0.0, 0.0, 0.5493], ["N", 0.1667, 0.3333, 0.5493], ["N", 0.3333, 0.6667, 0.5493], ["N", 0.3333, 0.1667, 0.5493], ["N", 0.5, 0.5, 0.5493], ["N", 0.6667, 0.8333, 0.5493], ["N", 0.5, 0.0, 0.5493], ["N", 0.6667, 0.3333, 0.5493], ["N", 0.8333, 0.6667, 0.5493], ["N", 0.8333, 0.1667, 0.5493], ["Ga", 0.0, 0.5, 0.506], ["Ga", 0.1667, 0.8333, 0.506], ["Ga", 0.0, 0.0, 0.506], ["Ga", 0.1667, 0.3333, 0.506], ["Ga", 0.3333, 0.6667, 0.506], ["Ga", 0.3333, 0.1667, 0.506], ["Ga", 0.5, 0.5, 0.506], ["Ga", 0.6667, 0.8333, 0.506], ["Ga", 0.5, 0.0, 0.506], ["Ga", 0.6667, 0.3333, 0.506], ["Ga", 0.8333, 0.6667, 0.506], ["Ga", 0.8333, 0.1667, 0.506], ["N", 0.1667, 0.6667, 0.4918], ["N", 0.3333, 1.0, 0.4918], ["N", 0.1667, 0.1667, 0.4918], ["N", 0.3333, 0.5, 0.4918], ["N", 0.5, 0.8333, 0.4918], ["N", 0.5, 0.3333, 0.4918], ["N", 0.6667, 0.6667, 0.4918], ["N", 0.8333, 1.0, 0.4918], ["N", 0.6667, 0.1667, 0.4918], ["N", 0.8333, 0.5, 0.4918], ["N", 0.0, 0.8333, 0.4918], ["N", 1.0, 0.3333, 0.4918], ["Ga", 0.1667, 0.6667, 0.4485], ["Ga", 0.3333, 1.0, 0.4485], ["Ga", 0.1667, 0.1667, 0.4485], ["Ga", 0.3333, 0.5, 0.4485], ["Ga", 0.5, 0.8333, 0.4485], ["Ga", 0.5, 0.3333, 0.4485], ["Ga", 0.6667, 0.6667, 0.4485], ["Ga", 0.8333, 1.0, 0.4485], ["Ga", 0.6667, 0.1667, 0.4485], ["Ga", 0.8333, 0.5, 0.4485], ["Ga", 0.0, 0.8333, 0.4485], ["Ga", 1.0, 0.3333, 0.4485], ["N", 0.0, 0.5, 0.4343], ["N", 0.1667, 0.8333, 0.4343], ["N", 0.0, 0.0, 0.4343], ["N", 0.1667, 0.3333, 0.4343], ["N", 0.3333, 0.6667, 0.4343], ["N", 0.3333, 0.1667, 0.4343], ["N", 0.5, 0.5, 0.4343], ["N", 0.6667, 0.8333, 0.4343], ["N", 0.5, 0.0, 0.4343], ["N", 0.6667, 0.3333, 0.4343], ["N", 0.8333, 0.6667, 0.4343], ["N", 0.8333, 0.1667, 0.4343], ["Ga", 0.0, 0.5, 0.391], ["Ga", 0.1667, 0.8333, 0.391], ["Ga", 0.0, 0.0, 0.391], ["Ga", 0.1667, 0.3333, 0.391], ["Ga", 0.3333, 0.6667, 0.391], ["Ga", 0.3333, 0.1667, 0.391], ["Ga", 0.5, 0.5, 0.391], ["Ga", 0.6667, 0.8333, 0.391], ["Ga", 0.5, 0.0, 0.391], ["Ga", 0.6667, 0.3333, 0.391], ["Ga", 0.8333, 0.6667, 0.391], ["Ga", 0.8333, 0.1667, 0.391], ["N", 0.1667, 0.6667, 0.3769], ["N", 0.3333, 1.0, 0.3769], ["N", 0.1667, 0.1667, 0.3769], ["N", 0.3333, 0.5, 0.3769], ["N", 0.5, 0.8333, 0.3769], ["N", 0.5, 0.3333, 0.3769], ["N", 0.6667, 0.6667, 0.3769], ["N", 0.8333, 1.0, 0.3769], ["N", 0.6667, 0.1667, 0.3769], ["N", 0.8333, 0.5, 0.3769], ["N", 0.0, 0.8333, 0.3769], ["N", 1.0, 0.3333, 0.3769], ["H", 0.3333, 1.0, 0.3543], ["H", 0.1667, 0.1667, 0.3543], ["H", 0.3333, 0.5, 0.3543], ["H", 0.5, 0.8333, 0.3543], ["H", 0.6667, 0.6667, 0.3543], ["H", 0.6667, 0.1667, 0.3543], ["H", 0.8333, 0.5, 0.3543], ["H", 0.0, 0.8333, 0.3543], ["H", 1.0, 0.3333, 0.3543], ["Ga", 0.0053, 0.499, 0.9974], ["Ga", 0.1717, 0.832, 0.001], ["Ga", 0.9983, 0.9982, 0.0006], ["Ga", 0.1739, 0.334, 0.9996], ["Ga", 0.3338, 0.6649, 0.9981], ["Ga", 0.334, 0.1645, 0.0023], ["Ga", 0.4999, 0.495, 0.9995], ["Ga", 0.6657, 0.833, 0.9996], ["Ga", 0.5029, 0.0014, 0.0002], ["Ga", 0.6655, 0.3308, 0.9996], ["Ga", 0.8361, 0.6663, 0.007], ["Ga", 0.8365, 0.1641, 0.0], ["N", 0.1675, 0.6635, 0.0141], ["N", 0.3366, 0.9987, 0.0152], ["N", 0.1652, 0.1646, 0.0146], ["N", 0.3376, 0.5011, 0.0143], ["N", 0.4999, 0.8321, 0.0142], ["N", 0.5022, 0.3327, 0.0151], ["N", 0.6671, 0.6651, 0.0135], ["N", 0.8323, 0.9969, 0.0146], ["N", 0.6714, 0.1678, 0.0142], ["N", 0.8364, 0.4981, 0.0131], ["N", 0.0031, 0.8332, 0.015], ["N", 0.004, 0.3327, 0.0133], ["Ga", 0.1672, 0.6658, 0.0569], ["Ga", 0.3344, 0.9999, 0.0578], ["Ga", 0.1664, 0.1672, 0.0575], ["Ga", 0.3335, 0.5006, 0.057], ["Ga", 0.4991, 0.8329, 0.057], ["Ga", 0.5004, 0.3336, 0.0576], ["Ga", 0.6647, 0.6666, 0.0577], ["Ga", 0.8329, 0.9999, 0.0574], ["Ga", 0.6672, 0.1664, 0.0572], ["Ga", 0.8341, 0.4976, 0.0575], ["Ga", 0.0021, 0.8351, 0.0583], ["Ga", 0.0009, 0.3334, 0.0566], ["N", 0.0, 0.5, 0.0716], ["N", 0.1667, 0.8333, 0.0716], ["N", 0.0, 0.0, 0.0716], ["N", 0.1667, 0.3333, 0.0716], ["N", 0.3333, 0.6667, 0.0716], ["N", 0.3333, 0.1667, 0.0716], ["N", 0.5, 0.5, 0.0716], ["N", 0.6667, 0.8333, 0.0716], ["N", 0.5, 0.0, 0.0716], ["N", 0.6667, 0.3333, 0.0716], ["N", 0.8333, 0.6667, 0.0716], ["N", 0.8333, 0.1667, 0.0716], ["Ga", 0.0, 0.5, 0.115], ["Ga", 0.1667, 0.8333, 0.115], ["Ga", 0.0, 0.0, 0.115], ["Ga", 0.1667, 0.3333, 0.115], ["Ga", 0.3333, 0.6667, 0.115], ["Ga", 0.3333, 0.1667, 0.115], ["Ga", 0.5, 0.5, 0.115], ["Ga", 0.6667, 0.8333, 0.115], ["Ga", 0.5, 0.0, 0.115], ["Ga", 0.6667, 0.3333, 0.115], ["Ga", 0.8333, 0.6667, 0.115], ["Ga", 0.8333, 0.1667, 0.115], ["N", 0.1667, 0.6667, 0.1291], ["N", 0.3333, 1.0, 0.1291], ["N", 0.1667, 0.1667, 0.1291], ["N", 0.3333, 0.5, 0.1291], ["N", 0.5, 0.8333, 0.1291], ["N", 0.5, 0.3333, 0.1291], ["N", 0.6667, 0.6667, 0.1291], ["N", 0.8333, 1.0, 0.1291], ["N", 0.6667, 0.1667, 0.1291], ["N", 0.8333, 0.5, 0.1291], ["N", 0.0, 0.8333, 0.1291], ["N", 1.0, 0.3333, 0.1291], ["Ga", 0.1667, 0.6667, 0.1724], ["Ga", 0.3333, 1.0, 0.1724], ["Ga", 0.1667, 0.1667, 0.1724], ["Ga", 0.3333, 0.5, 0.1724], ["Ga", 0.5, 0.8333, 0.1724], ["Ga", 0.5, 0.3333, 0.1724], ["Ga", 0.6667, 0.6667, 0.1724], ["Ga", 0.8333, 1.0, 0.1724], ["Ga", 0.6667, 0.1667, 0.1724], ["Ga", 0.8333, 0.5, 0.1724], ["Ga", 0.0, 0.8333, 0.1724], ["Ga", 1.0, 0.3333, 0.1724], ["N", 0.0, 0.5, 0.1866], ["N", 0.1667, 0.8333, 0.1866], ["N", 0.0, 0.0, 0.1866], ["N", 0.1667, 0.3333, 0.1866], ["N", 0.3333, 0.6667, 0.1866], ["N", 0.3333, 0.1667, 0.1866], ["N", 0.5, 0.5, 0.1866], ["N", 0.6667, 0.8333, 0.1866], ["N", 0.5, 0.0, 0.1866], ["N", 0.6667, 0.3333, 0.1866], ["N", 0.8333, 0.6667, 0.1866], ["N", 0.8333, 0.1667, 0.1866], ["Ga", 0.0, 0.5, 0.2299], ["Ga", 0.1667, 0.8333, 0.2299], ["Ga", 0.0, 0.0, 0.2299], ["Ga", 0.1667, 0.3333, 0.2299], ["Ga", 0.3333, 0.6667, 0.2299], ["Ga", 0.3333, 0.1667, 0.2299], ["Ga", 0.5, 0.5, 0.2299], ["Ga", 0.6667, 0.8333, 0.2299], ["Ga", 0.5, 0.0, 0.2299], ["Ga", 0.6667, 0.3333, 0.2299], ["Ga", 0.8333, 0.6667, 0.2299], ["Ga", 0.8333, 0.1667, 0.2299], ["N", 0.1667, 0.6667, 0.2441], ["N", 0.3333, 1.0, 0.2441], ["N", 0.1667, 0.1667, 0.2441], ["N", 0.3333, 0.5, 0.2441], ["N", 0.5, 0.8333, 0.2441], ["N", 0.5, 0.3333, 0.2441], ["N", 0.6667, 0.6667, 0.2441], ["N", 0.8333, 1.0, 0.2441], ["N", 0.6667, 0.1667, 0.2441], ["N", 0.8333, 0.5, 0.2441], ["N", 0.0, 0.8333, 0.2441], ["N", 1.0, 0.3333, 0.2441], ["H", 0.3333, 1.0, 0.2667], ["H", 0.1667, 0.1667, 0.2667], ["H", 0.3333, 0.5, 0.2667], ["H", 0.5, 0.8333, 0.2667], ["H", 0.6667, 0.6667, 0.2667], ["H", 0.6667, 0.1667, 0.2667], ["H", 0.8333, 0.5, 0.2667], ["H", 0.0, 0.8333, 0.2667], ["H", 1.0, 0.3333, 0.2667], ["O", 0.3049, 0.4785, 0.7854], ["Lu", 0.0218, 0.3185, 0.9332], ["Lu", 0.6968, 0.1886, 0.933], ["O", 0.5081, 0.0184, 0.6595], ["Lu", 0.1587, 0.9961, 0.9373], ["O", 0.099, 0.828, 0.8432], ["O", 0.4919, 0.4773, 0.9589], ["Hf", 0.9903, 0.1197, 0.7564], ["O", 0.2959, 0.6718, 0.6641], ["O", 0.6335, 0.0212, 0.7133], ["O", 0.0159, 0.4959, 0.9569], ["O", 0.9456, 0.9585, 0.8256], ["Hf", 0.364, 0.2639, 0.8663], ["N", 0.3378, 0.6662, 0.9562], ["Lu", 0.8301, 0.9609, 0.9292], ["N", 0.1482, 0.1771, 0.7879], ["O", 0.2953, 0.4229, 0.7207], ["Lu", 0.261, 0.9292, 0.876], ["Lu", 0.0184, 0.4197, 0.8681], ["N", 0.9485, 0.2219, 0.7201], ["O", 0.1158, 0.6453, 0.8819], ["O", 0.9834, 0.9762, 0.9604], ["Lu", 0.522, 0.197, 0.8064], ["Lu", 0.6313, 0.6312, 0.8783], ["O", 0.2982, 0.731, 0.7842], ["N", 0.7705, 0.85, 0.7223], ["Lu", 0.156, 0.0045, 0.687], ["Hf", 0.9154, 0.3637, 0.7469], ["O", 0.6695, 0.3285, 0.6612], ["O", 0.5145, 0.5527, 0.6598], ["O", 0.5775, 0.2125, 0.8978], ["Hf", 0.9536, 0.0534, 0.8641], ["Lu", 0.7507, 0.8095, 0.8128], ["O", 0.1943, 0.4772, 0.9047], ["O", 0.763, 0.5485, 0.8943], ["N", 0.9793, 0.2889, 0.7804], ["Lu", 0.4782, 0.4959, 0.8104], ["O", 0.6821, 0.9537, 0.8349], ["O", 0.1833, 0.5252, 0.8355], ["N", 0.559, 0.9987, 0.7821], ["O", 0.6724, 0.1979, 0.8408], ["Hf", 0.4983, 0.8423, 0.9359], ["O", 0.5654, 0.7367, 0.7838], ["O", 0.6523, 0.32, 0.9594], ["O", 0.5239, 0.0085, 0.9597], ["N", 0.1055, 0.5298, 0.7297], ["O", 0.7321, 0.6265, 0.7744], ["Lu", 0.1569, 0.0178, 0.8167], ["Hf", 0.3584, 0.5097, 0.9335], ["O", 0.8208, 0.6422, 0.6574], ["Lu", 0.4771, 0.8434, 0.6849], ["N", 0.9018, 0.5057, 0.8467], ["Hf", 0.4848, 0.8303, 0.8101], ["Lu", 0.5782, 0.0158, 0.8679], ["Lu", 0.4078, 0.3768, 0.6874], ["O", 0.198, 0.3509, 0.9588], ["O", 0.4928, 0.6831, 0.9062], ["Lu", 0.1504, 0.7048, 0.6936], ["Lu", 0.7041, 0.7063, 0.683], ["O", 0.7895, 0.6783, 0.8409], ["Lu", 0.9218, 0.7845, 0.7463], ["Hf", 0.634, 0.8822, 0.7478], ["N", 0.0856, 0.0156, 0.7342], ["Lu", 0.2924, 0.1823, 0.7548], ["N", 0.3767, 0.8455, 0.8457], ["Hf", 0.2919, 0.5722, 0.7485], ["Hf", 0.8152, 0.4967, 0.6856], ["O", 0.4352, 0.4163, 0.9005], ["Lu", 0.8237, 0.5459, 0.8052], ["Lu", 0.4772, 0.2924, 0.9332], ["O", 0.8143, 0.9873, 0.7776], ["O", 0.3098, 0.122, 0.9034], ["Lu", 0.6369, 0.417, 0.7483], ["O", 0.6584, 0.8585, 0.6616], ["O", 0.6501, 0.5166, 0.7056], ["O", 0.8484, 0.1592, 0.9589], ["O", 0.1379, 0.8348, 0.6605], ["N", 0.565, 0.3902, 0.8443], ["O", 0.2173, 0.3432, 0.6614], ["Lu", 0.1492, 0.6904, 0.819], ["O", 0.3252, 0.1554, 0.9625], ["O", 0.4547, 0.2482, 0.721], ["Lu", 0.1537, 0.6794, 0.9304], ["O", 0.3641, 0.1022, 0.8422], ["O", 0.9879, 0.1404, 0.9058], ["O", 0.5168, 0.6675, 0.8422], ["O", 0.8244, 0.858, 0.8871], ["O", 0.7555, 0.3447, 0.7171], ["O", 0.3625, 0.8452, 0.9059], ["Lu", 0.3356, 0.6565, 0.8709], ["Lu", 0.8361, 0.0278, 0.6923], ["N", 0.7492, 0.3455, 0.7795], ["O", 0.9904, 0.4946, 0.6657], ["O", 0.3064, 0.9135, 0.7094], ["O", 0.1684, 0.8337, 0.9609], ["O", 0.4753, 0.3376, 0.7808], ["N", 0.9797, 0.0028, 0.6646], ["O", 0.3186, 0.0418, 0.7817], ["O", 0.8645, 0.3252, 0.9023], ["O", 0.0129, 0.7112, 0.7857], ["O", 0.9668, 0.2258, 0.8421], ["Hf", 0.9436, 0.6883, 0.8721], ["O", 0.0739, 0.827, 0.9053], ["Lu", 0.1105, 0.3903, 0.6934], ["Lu", 0.782, 0.1528, 0.8051], ["Lu", 0.5579, 0.1627, 0.6943], ["O", 0.664, 0.996, 0.9089], ["O", 0.9483, 0.6722, 0.7117], ["O", 0.3028, 0.3628, 0.8386], ["Lu", 0.3598, 0.9058, 0.7551], ["Hf", 0.1396, 0.3342, 0.8095], ["N", 0.4354, 0.7544, 0.7301], ["Hf", 0.7094, 0.37, 0.8688], ["O", 0.659, 0.833, 0.959], ["O", 0.3431, 0.1733, 0.6646], ["O", 0.1484, 0.107, 0.8602]]}, "definitions": "The barrier for holes is the channel's valence edge less the insulator's, and that for electrons is the insulator's conduction edge less the channel's. By our own rule, the glass's valence edge passes over one filled level for every 20 anions, which in oxides usually puts it 0.2 to 0.7 eV under the highest, and with nitrogen can put it further. Its conduction edge passes over up to as many empty levels that are spread over fewer than ten atoms.", "run_times": ["r²SCAN and HSE06 on the channel's crystal (4 atoms): 11 s on 16 vCPUs (Intel Xeon).", "melt, quench and vibrations of the glass with PET-MAD, 6 runs (100 atoms): 1,238 to 2,257 s each on 4 vCPUs (AMD EPYC, Intel Xeon).", "r²SCAN relaxation of the glass in the DFT code, 6 runs (100 atoms): 292 to 908 s each on 16 vCPUs (Intel Xeon).", "levels of the glass in the DFT code, once with HSE06 and twice with dielectric-dependent PBE0, 6 runs (100 atoms): 770 to 1,617 s each on 16 vCPUs (Intel Xeon).", "melt and quench of the insulator on the channel with PET-MAD, 10 runs (284 atoms): 658 to 1,977 s each on 16 vCPUs (AMD EPYC, Intel Xeon).", "r²SCAN relaxation of the stack in the DFT code, 10 runs (374 atoms): 599 to 1,873 s each on 16 vCPUs (Intel Xeon)."]}